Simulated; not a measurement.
{"formula": "Hf2ZrSn", "space_group": "P4/mmm", "property": "optical response and colour of a metal", "method": {"name": "r²SCAN", "program": "dft", "known_error": "In our tests on 21 metals, its reflectance near 633 nm missed the measured one by 4 percentage points in the median, but by 19 to 28 in copper, TiN and AuAl₂, and in an earlier test by 38 in VN."}, "notes": ["The spectrum is that of independent particles, without local fields or spin–orbit coupling. The free electrons' damping isn't calculated, but taken as 0.1 eV. The transitions between bands are smeared by 0.1 eV, and their lifetimes, which would smooth peaks and dips, are left out.", "A reflectance is a flat surface's at normal incidence, and the colour is that of its mirror reflection in daylight. They and ε are means over polarisations. The film is free-standing and has that mean ε, and the sunlight is AM1.5G. The sphere is far smaller than the wavelength, and a value for a range is a mean over photon energy. The dip is the lowest clear local minimum from 390 to 750 nm, and its place is only rough.", "The lowest plasmon is taken as the first energy at which ε₁ rises through zero with an ε₂ under 2, or under 5 if that zero is sharp. The strongest peak of energy loss can lie far higher. Over 8 eV ε₁ often grazes zero, so the plasmon can be many eV wide, and another zero could have counted. Its energy hasn't been tested against measurement."], "structure": {"cell": {"a": 4.449, "c": 4.404}, "sites": [["Hf", "2e", 0, 0.5, 0.5], ["Zr", "1a", 0, 0, 0], ["Sn", "1c", 0.5, 0.5, 0]], "relaxed_in": "r²SCAN", "starting_structure": "a calculated one from the Alexandria database"}, "values": {"unscreened_plasma_energy_of_free_electrons_eV": 3.81, "least_unscreened_plasma_energy_over_polarisations_eV": 3.74, "polarisation_of_plasmon_and_onset": "none, as they are those of the mean ε", "lowest_plasmon_eV": 17.04, "interband_onset_eV": null, "reflectance_percent": {"450 nm": 50, "550 nm": 46, "633 nm": 58, "650 nm": 61}, "permittivity_at_633_nm": {"ε1": -5.9, "ε2": 14}, "dip_in_reflectance": {"wavelength_nm": 570, "reflectance_percent": 45}, "interband_ε2": {"0.5 eV": 69, "0.75 eV": 52, "1 eV": 45, "1.25 eV": 37, "1.5 eV": 30, "2 eV": 12, "3 eV": 15, "5 eV": 9.4}, "plasmonic_quality_−ε1/ε2_at_633_nm": 0.44, "colour_CIELAB": {"L*": 75, "a*": 6, "b*": -2, "C*": 6}, "sunlight_absorbed_by_an_opaque_piece_percent": 40, "daylight_through_a_10_nm_film_percent": 31, "width_of_hyperbolic_range_eV": 0.0, "absorption_of_a_small_sphere_in_water_um2_per_um3": {"400 to 700 nm": 16, "700 to 1350 nm": 4.4}, "mean_interband_ε2_from_800_to_2500_nm": 45}, "ground_state": {"method": "r²SCAN", "program": "dft", "energy_above_hull_meV_per_atom": 71, "magnetic_order": "none"}, "notes_on_the_results": {"notes": ["The free electrons' plasma energy is 3.81 eV (3.8 across c and 3.7 along c). The mean ε₁ first rises through zero at 2.12 eV, but with an ε₂ of 13 that is too damped to count as a plasmon. The lowest zero that is sharp, or has little loss, is the plasmon at 17.04 eV.", "Up to 8 eV, the mean ε₂ of the transitions between bands has a local peak of 17 at 2.7 eV. It is already over 1 at 0.3 eV, the lowest energy that is looked at, so no onset is given. A clear window, in which it stays under 1 just above the plasmon, is looked for only where the plasmon lies under 5 eV.", "Between 0.5 and 5 eV, a small sphere of it in water absorbs with its most prominent peak at 2.04 eV, where its cross-section for each volume is 18 μm² per μm³ and ε is −2.8 + 11i for the polarisation that absorbs most. By 5 eV that cross-section has risen further, to 48. The sphere's plasmon needs ε₁ near −3.5 and a small ε₂.", "From 5.04 eV to 5.43 eV, ε₁ is negative for one polarisation and positive for another, and that is the widest of several such stretches. But to count as hyperbolic it has to be larger in size than ε₂ in both, and no such range is 0.05 eV wide. Within that stretch it comes nearest at 5.16 eV, where ε is −0.16 + 9.4i across c and 0.80 + 10i along c."]}, "run_times": {"this_property": ["r²SCAN single point with independent-particle optics (4 atoms, 686 k-points, 82 bands, k·p interpolation between the k-points): 54 s on 4 vCPUs (Intel Xeon)."]}}